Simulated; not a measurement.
{"subject": "Diffusion of one Fe adatom at a close-packed step of Ir(100)", "series": ["Adatoms at a close-packed step of Ir(100), in which the adatom changes", "Fe adatoms at a close-packed step of metals' fcc (100) faces, in which the substrate's metal changes"], "substrate": "The cell has Ir₈₀ and one adatom, in 10.84 × 12.42 Å at 84°, and is 23.5 Å high. It was cut from the fcc crystal (a = 3.834 Å in r²SCAN+rVV10), with close-packed rows along x, and its lowest 40 atoms are held. The slab is the vicinal (9 1 1) face, whose straight steps have no kinks and lie only four or five rows apart. The clean slab was relaxed in each semilocal method, also from one random shake, which found nothing lower by over 0.02 eV. No other reconstruction was tried, whatever the real face does.", "method": {"r²SCAN+rVV10": "Plane-wave PAW in the DFT code, with a cutoff of 570 eV (the middle of a smooth one), 3 × 3 k-points centred on Γ, Gaussian smearing of 0.15 eV extrapolated to zero, and a dipole correction. Spin is collinear, with a free moment. Each site and saddle is converged to 0.03 eV/Å on DFT's own forces, and each saddle's DFT curvature along its path is negative or nearly zero, unless a doubt says otherwise. Forces had an SCF tolerance of 1e-6 eV an atom, which is looser than the default. Each energy had the default, and the program's search for lower electronic states.", "PBEsol": "Converged in the same way at its own lattice constant (-0.1%), with a cutoff of 420 eV. Its points began at r²SCAN+rVV10's, and it had no search of its own for other sites or paths.", "RPBE": "Converged in the same way at its own lattice constant (+1.4%), with a cutoff of 420 eV. Its points began at r²SCAN+rVV10's, and it had no search of its own for other sites or paths.", "search": "The learned potential PET-OMat-S v1.0.0, corrected to this case's 37 r²SCAN+rVV10 points, proposed the structures. From 23 unlike places it found 4 sites and traced 6 paths between sites, and 1 exchange with one surface atom, of which DFT followed the lowest if it came within about 0.6 eV of the hops. Every energy here is DFT's, but which sites a saddle joins, and the stability of each point in other directions, rest on that corrected potential.", "left_out": "The energies have no zero-point or thermal part, and no spin–orbit coupling. The cell is neutral, and the surface has no defects but those named."}, "known_errors": ["Against 5 measured barriers along steps, r²SCAN+rVV10's median error is 35% (0.27 eV), and against 10 measured Ehrlich–Schwoebel barriers it is 0.15 eV (120% of their mean size), with 0.68 eV the worst. PBEsol's are 39% and 136%, and RPBE's 30% and 98%. Always guessing the median measured value would err by 18% and 0.05 eV (44%), so both miss our marks. It was noticed afterwards that one measured descent probably counts from a trap at the step's brink. Counted so, r²SCAN+rVV10's median error falls to 0.10 eV (85%), which still misses. Real steps have kinks, at which descent can be easier. On flat faces, mostly of metals, r²SCAN+rVV10's barriers have a median error of 26% against 87 measurements, which misses our mark of 20%.", "Against 26 measured adsorption energies of metal atoms, nearly all on metals, r²SCAN+rVV10's median error is 26% (0.53 eV; always guessing the measured median gives 15%), and it binds too strongly in 21. That misses our mark of 10%.", "A harder search from other starts, begun on another potential, was made for 7 random cases of this sort (1 slower one had not ended, and may do worse). It changed none of 27 barriers by over 0.03 eV, and 1 more had a value in only one of the searches. Rearranged structures are only met by chance, and it met one over 0.1 eV below the usual search's lowest in none of those cases.", "In 4 random cases at steps, one more layer with a finer k-mesh and more vacuum changed barriers by a mean of 0.02 eV (4% of their mean size) and at most 0.05 eV, and adsorption energies by a mean of 0.01 eV (1% or less of their mean size) and at most 0.01 eV. It changed one case's Ehrlich–Schwoebel barriers by more, from +0.09 to -0.06 eV by a hop, and from -0.07 to -0.16 by exchange. Wider terraces weren't tried. "], "meanings": "An adsorption energy is from the clean slab and the free atom, and is negative where the atom binds. The terrace's hop runs along the step, between the first and second rows behind the edge's own. A barrier for descending counts from the lowest site at the brink, or from the terrace's if the brink has none. An Ehrlich–Schwoebel barrier is the descent's saddle less that of the terrace's hop. In an exchange the adatom takes the place of an atom of the edge, and pushes it out to the step's foot. Exchange on the terrace and along the foot isn't covered, though on some (100) faces it is the terrace's easier move.", "energies_eV": {"barrier for hopping on the terrace": {"r²SCAN+rVV10": 1.068, "PBEsol": 1.031, "RPBE": 0.913}, "barrier for hopping along the step's foot": {"r²SCAN+rVV10": 0.774, "PBEsol": 0.86, "RPBE": 0.735}, "barrier for descending by a hop": {"r²SCAN+rVV10": 1.362, "PBEsol": 1.341, "RPBE": 1.141}, "Ehrlich–Schwoebel barrier, by a hop": {"r²SCAN+rVV10": 0.408, "PBEsol": 0.382, "RPBE": 0.299}, "barrier for descending by exchange": {"r²SCAN+rVV10": 1.662, "PBEsol": 1.669, "RPBE": 1.478}, "Ehrlich–Schwoebel barrier, by exchange": {"r²SCAN+rVV10": 0.708, "PBEsol": 0.71, "RPBE": 0.636}, "energy at the step's foot, from the terrace": {"r²SCAN+rVV10": -0.223, "PBEsol": -0.274, "RPBE": -0.18}, "adsorption energy at the step's foot": {"r²SCAN+rVV10": -5.773, "PBEsol": -6.157, "RPBE": -4.862}}, "agreement_between_methods": ["The barrier for hopping along the step's foot spans 0.125 eV among these 3 methods, or 16% of their mean size.", "The adsorption energy at the step's foot spans 1.295 eV among these 3 methods, or 23% of their mean size.", "Of descent by a hop and descent by exchange, descent by a hop is lower in r²SCAN+rVV10, PBEsol and RPBE.", "They agree on the sign of each energy that more than one of them gives."], "rates_per_second": {"about": "At 25, 100, 250 and 400 °C, for crossing one copy of that saddle from the site that its barrier counts from, by transition-state theory with no tunnelling or recrossing. Every method takes r²SCAN+rVV10's prefactors, which treat the adatom alone, on a held slab, as a quantum harmonic oscillator. The prefactors haven't been checked against measurements, and an error of 0.1 eV in a barrier changes a rate 49-fold at 25 °C and 5.6-fold at 400 °C.", "hopping on the terrace": {"prefactor": "4.4e12, 4.4e12, 4.4e12, 4.4e12 (from vibrations of 4.9, 4.9 and 6.8 THz at the site, and 5.1 and 7.5 THz across the saddle)", "r²SCAN+rVV10": "3.9e-6, 1.7e-2, 2.2e2, 4.4e4", "PBEsol": "1.6e-5, 5.2e-2, 5.1e2, 8.3e4", "RPBE": "1.6e-3, 2.0e0, 7.0e3, 6.4e5", "fastest_over_slowest": "4.2e2, 1.2e2, 31, 14"}, "hopping along the step's foot": {"prefactor": "6.9e12, 6.8e12, 6.8e12, 6.7e12 (from vibrations of 4.7, 4.7 and 6.8 THz at the site, and 3.0 and 7.4 THz across the saddle)", "r²SCAN+rVV10": "5.7e-1, 2.4e2, 2.4e5, 1.1e7", "PBEsol": "2.0e-2, 1.7e1, 3.5e4, 2.5e6", "RPBE": "2.6e0, 8.1e2, 5.6e5, 2.1e7", "fastest_over_slowest": "1.3e2, 49, 16, 8.6"}, "descending by a hop": {"prefactor": "4.4e12, 4.4e12, 4.3e12, 4.3e12 (from vibrations of 4.7, 4.7 and 6.9 THz at the site, and 4.8 and 7.5 THz across the saddle)", "r²SCAN+rVV10": "4.2e-11, 1.8e-6, 3.3e-1, 2.8e2", "PBEsol": "9.4e-11, 3.4e-6, 5.2e-1, 4.0e2", "RPBE": "2.3e-7, 1.7e-3, 4.4e1, 1.2e4", "fastest_over_slowest": "5.4e3, 9.7e2, 1.3e2, 45"}, "descending by exchange": {"prefactor": "4.4e12, 4.4e12, 4.4e12, 4.4e12 (assumed to be that for hopping on the terrace, so these rates may be tenfold off or more)", "r²SCAN+rVV10": "3.6e-16, 1.6e-10, 4.3e-4, 1.6e0", "PBEsol": "2.7e-16, 1.3e-10, 3.6e-4, 1.4e0", "RPBE": "4.6e-13, 4.8e-8, 2.5e-2, 3.7e1", "fastest_over_slowest": "1.7e3, 3.8e2, 69, 27"}}, "sites_and_saddles_in_r²SCAN+rVV10": {"terrace site": {"nearest_neighbours_A": "4 Ir at 2.48", "distance_beyond_the_edge's_row_A": -4.02, "height_over_the_edge's_row_A": 1.66, "most_displaced_atom_of_the_slab": "Ir, by 0.06 Å", "adatom's_Bader_charge_e": 0.69, "adatom's_Hirshfeld_moment_muB": 3.53, "cell's_moment_muB": 4.07, "change_in_the_work_function_eV": -0.4, "atoms_around_the_adatom_A": "Fe 0.00 0.00 0.00; Ir -1.37 1.58 -1.33; Ir 1.37 1.58 -1.33; Ir 1.37 -1.13 -1.73; Ir -1.37 -1.13 -1.73; Ir 0.00 0.48 -3.36"}, "saddle on the terrace": {"energy_over_the_terrace_site_eV": 1.068, "nearest_neighbours_A": "1 Ir at 2.32, 1 Ir at 2.33", "distance_beyond_the_edge's_row_A": -4.02, "height_over_the_edge's_row_A": 1.93, "most_displaced_atom_of_the_slab": "Ir, by 0.10 Å", "adatom's_Bader_charge_e": 0.66, "adatom's_Hirshfeld_moment_muB": 3.62, "cell's_moment_muB": 4.1, "change_in_the_work_function_eV": -0.57, "adatom's_rough_share_of_the_motion_along_the_path": 0.98, "atoms_around_the_adatom_A": "Fe 0.00 0.00 0.00; Ir 0.00 -1.16 -2.02; Ir 0.00 1.69 -1.59; Ir -2.71 -1.07 -2.01; Ir 2.71 -1.07 -2.01; Ir -2.71 1.61 -1.62; Ir 2.71 1.61 -1.62; Ir -1.35 0.52 -3.62; Ir 1.35 0.52 -3.62"}, "site at the brink": {"energy_over_the_terrace_site_eV": 0.115, "nearest_neighbours_A": "2 Ir at 2.48, 2 Ir at 2.51", "distance_beyond_the_edge's_row_A": -1.32, "height_over_the_edge's_row_A": 1.65, "most_displaced_atom_of_the_slab": "Ir, by 0.05 Å", "adatom's_Bader_charge_e": 0.68, "adatom's_Hirshfeld_moment_muB": 3.54, "cell's_moment_muB": 3.75, "change_in_the_work_function_eV": -0.44, "atoms_around_the_adatom_A": "Fe 0.00 0.00 0.00; Ir 1.37 -1.12 -1.74; Ir -1.37 -1.12 -1.74; Ir -1.37 1.56 -1.41; Ir 1.37 1.56 -1.40; Ir 0.00 0.48 -3.39"}, "saddle of the descent by a hop": {"energy_over_the_terrace_site_eV": 1.477, "nearest_neighbours_A": "2 Ir at 2.33", "distance_beyond_the_edge's_row_A": 0.9, "height_over_the_edge's_row_A": 1.69, "most_displaced_atom_of_the_slab": "Ir, by 0.07 Å", "adatom's_Bader_charge_e": 0.6, "adatom's_Hirshfeld_moment_muB": 3.64, "cell's_moment_muB": 3.69, "change_in_the_work_function_eV": -0.65, "adatom's_rough_share_of_the_motion_along_the_path": 0.97, "atoms_around_the_adatom_A": "Fe 0.00 0.00 0.00; Ir -1.40 -0.61 -1.76; Ir 1.40 -0.61 -1.76; Ir 0.00 1.04 -3.24; Ir 0.00 -1.70 -3.77; Ir 1.36 -3.29 -2.16; Ir -1.36 -3.29 -2.16"}, "saddle of the descent by exchange": {"energy_over_the_terrace_site_eV": 1.776, "nearest_neighbours_A": "1 Ir at 2.32, 1 Ir at 2.39, 1 Ir at 2.43, 1 Ir at 2.72", "distance_beyond_the_edge's_row_A": -0.59, "height_over_the_edge's_row_A": 0.79, "most_displaced_atom_of_the_slab": "Ir, by 1.57 Å, with its neighbours 1 Fe at 2.32, 1 Ir at 2.45, 1 Ir at 2.65, 1 Ir at 2.66 Å", "adatom's_Bader_charge_e": 0.76, "adatom's_Hirshfeld_moment_muB": 3.32, "cell's_moment_muB": 3.57, "change_in_the_work_function_eV": -0.25, "adatom's_rough_share_of_the_motion_along_the_path": 0.57, "atoms_around_the_adatom_A": "Fe 0.00 0.00 0.00; Ir -0.95 2.11 -0.09; Ir -0.64 -2.06 -1.04; Ir 2.22 0.72 -0.67; Ir 0.72 -0.34 -2.60; Ir 2.10 -1.95 -1.03; Ir 0.75 2.37 -2.10; Ir -1.95 -0.35 -2.63; Ir -3.20 0.81 -0.66; Ir -1.99 2.39 -2.29; Ir -3.30 -1.94 -1.04"}, "site at the step's foot": {"energy_over_the_terrace_site_eV": -0.223, "nearest_neighbours_A": "2 Ir at 2.48, 2 Ir at 2.53, 1 Ir at 2.74", "distance_beyond_the_edge's_row_A": 2.75, "height_over_the_edge's_row_A": -0.12, "most_displaced_atom_of_the_slab": "Ir, by 0.04 Å", "adatom's_Bader_charge_e": 0.75, "adatom's_Hirshfeld_moment_muB": 3.49, "cell's_moment_muB": 3.67, "change_in_the_work_function_eV": -0.22, "atoms_around_the_adatom_A": "Fe 0.00 0.00 0.00; Ir 1.39 -1.08 -1.75; Ir -1.39 -1.09 -1.75; Ir 1.36 1.58 -1.43; Ir -1.37 1.58 -1.43; Ir 0.00 -2.73 -0.27; Ir 0.00 0.54 -3.49; Ir 2.73 -2.76 -0.29; Ir -2.73 -2.76 -0.29"}, "saddle along the step's foot": {"energy_over_the_terrace_site_eV": 0.55, "nearest_neighbours_A": "1 Ir at 2.36, 1 Ir at 2.65, 1 Ir at 2.66, 1 Ir at 2.70", "distance_beyond_the_edge's_row_A": 2.34, "height_over_the_edge's_row_A": 0.32, "most_displaced_atom_of_the_slab": "Ir, by 0.15 Å", "adatom's_Bader_charge_e": 0.74, "adatom's_Hirshfeld_moment_muB": 3.58, "cell's_moment_muB": 4.17, "change_in_the_work_function_eV": -0.28, "adatom's_rough_share_of_the_motion_along_the_path": 0.99, "atoms_around_the_adatom_A": "Fe 0.00 0.00 0.00; Ir 0.01 -0.62 -2.27; Ir -1.34 -2.20 -0.65; Ir 1.36 -2.19 -0.65; Ir 0.01 2.03 -1.79; Ir -2.72 -0.58 -2.13; Ir 2.75 -0.58 -2.14; Ir -2.70 2.05 -1.84; Ir 2.73 2.06 -1.84"}}, "clean_surface": {"work_function_eV": {"r²SCAN+rVV10": 5.59, "PBEsol": 5.56, "RPBE": 5.28}}, "free_atom": {"moment_muB": {"r²SCAN+rVV10": 4.0, "PBEsol": 4.0, "RPBE": 4.0}}, "run_times": ["r²SCAN+rVV10 relaxation of a bulk metal in the DFT code (1 atoms): 12 s on 8 vCPUs (AMD EPYC).", "r²SCAN+rVV10 relaxation of a clean slab (80 atoms): 917 s on 16 vCPUs (AMD EPYC).", "search for sites and paths on the learned potential PET-OMat-S v1.0.0 (81 atoms): 148 s on 8 vCPUs (Intel Xeon).", "r²SCAN+rVV10 single points that steer the search in the DFT code, 7 runs (81 atoms): 18 to 25 s each on one H100.", "search for sites and paths on the learned potential PET-OMat-S v1.0.0, corrected to the DFT points so far, 4 runs (81 atoms): 103 to 292 s each on 8 vCPUs (Intel Xeon).", "r²SCAN+rVV10 points that settle a minimum, and its search for lower states, in the DFT code, 3 runs (81 atoms): 48 to 55 s each on one H100.", "r²SCAN+rVV10 points that settle a saddle, and its search for lower states, in the DFT code, 5 runs (81 atoms): 64 to 103 s each on one H100.", "r²SCAN+rVV10 single point of a clean slab, with the search for lower states, in the DFT code (80 atoms): 865 s on 16 vCPUs (AMD EPYC).", "r²SCAN+rVV10 states of a free atom in the DFT code (1 atoms): 213 s on 8 vCPUs (AMD EPYC).", "r²SCAN+rVV10 single points for the adatom's vibrations in the DFT code, 6 runs (81 atoms): 52 to 62 s each on one H100.", "PBEsol relaxation of a bulk metal in the DFT code (1 atoms): 8 s on 8 vCPUs (AMD EPYC).", "PBEsol relaxation of a clean slab, 2 runs (80 atoms): 46 to 311 s each on 16 vCPUs (AMD EPYC).", "PBEsol single point of a clean slab, with the search for lower states, in the DFT code (80 atoms): 323 s on 16 vCPUs (AMD EPYC).", "PBEsol states of a free atom in the DFT code (1 atoms): 20 s on 8 vCPUs (AMD EPYC).", "PBEsol points that settle a minimum, and its search for lower states, in the DFT code, 3 runs (81 atoms): 31 to 36 s each on one H100.", "PBEsol points that settle a saddle, and its search for lower states, in the DFT code, 4 runs (81 atoms): 37 to 45 s each on one H100.", "RPBE relaxation of a bulk metal in the DFT code (1 atoms): 9 s on 8 vCPUs (AMD EPYC).", "RPBE relaxation of a clean slab, 2 runs (80 atoms): 50 to 303 s each on 16 vCPUs (AMD EPYC).", "RPBE single point of a clean slab, with the search for lower states, in the DFT code (80 atoms): 371 s on 16 vCPUs (AMD EPYC).", "RPBE states of a free atom in the DFT code (1 atoms): 76 s on 8 vCPUs (AMD EPYC).", "RPBE points that settle a minimum, and its search for lower states, in the DFT code, 3 runs (81 atoms): 29 to 37 s each on one H100.", "RPBE points that settle a saddle, and its search for lower states, in the DFT code, 4 runs (81 atoms): 36 to 83 s each on one H100."]}